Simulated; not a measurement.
{"formula": "Pb2SCl2", "space_group": "P-3m1", "property": "effective masses", "method": {"name": "r²SCAN+rVV10 without spin–orbit coupling or phonons, as the bare bands' conductivity masses, averaged over each edge's carriers at 300 K", "program": "The DFT code and BoltzTraP2 26.3.1", "known_error": "Without spin–orbit coupling, masses in compounds of Tl, Pb, Bi, Po or At can be far off, and in our tests on two lead chalcogenides were about four times the measured ones or more."}, "notes": ["A carrier's mass is the harmonic mean over directions.", "The distance to the next band is the least at one k-point, among the states within 0.1 eV of the edge.", "Spin–orbit coupling on its heavy atoms can change the masses markedly.", "The remaining notes are on the crystal's structure and ground state.", "Without spin–orbit coupling, the gap in r²SCAN+rVV10 of a compound of Pb, Bi or Po can be far wider than the real one, as it is in PbTe and Bi₂Te₃.", "With spin–orbit coupling a gap in r²SCAN+rVV10 is usually too narrow, so it needn't be nearer the real one than the gap without."], "caution": "The crystal's structure or ground state is in some doubt; see the notes after the results.", "values": {"electron_mass_mₑ": 0.44, "electron_masses_by_direction_mₑ": {"in the ab plane": 0.29, "along c": 28}, "electron_density_of_states_mass_mₑ": 0.88, "effective_density_of_conduction_states_at_300_K_per_cm3": 2.1e+19, "conduction_bottom_at": "Γ", "distance_to_the_next_conduction_band_eV": 1.42, "hole_mass_mₑ": 0.77, "hole_masses_by_direction_mₑ": {"in the ab plane": 0.63, "along c": 1.4}, "hole_density_of_states_mass_mₑ": 0.77, "effective_density_of_valence_states_at_300_K_per_cm3": 1.7e+19, "valence_top_at": "Γ", "distance_to_the_next_valence_band_eV": 1.06}, "structure": {"cell": {"a": 4.29, "c": 8.957}, "sites": [["Pb", "2d", "1/3", "2/3", 0.1892], ["S", "1a", 0, 0, 0], ["Cl", "2d", "1/3", "2/3", 0.6443]], "relaxed_in": "r²SCAN+rVV10", "starting_structure": "a calculated one from the Alexandria database"}, "ground_state": {"method": "r²SCAN+rVV10", "program": "dft", "energy_above_hull_meV_per_atom": 65, "magnetic_order": "none"}, "notes_on_the_results": {"notes": ["The remaining notes are on the crystal's structure and ground state.", "The crystal's relaxation moved far from the starting structure.", "The crystal's relaxation began in space group C2/m with 5 atoms in the primitive cell, and ended within 0.03 Å of the higher symmetry of space group P-3m1."]}, "run_times": {"this_property": ["r²SCAN+rVV10 single point with band energies (5 atoms, 64 k-points, bands at 107 k-points): 17 s on 4 vCPUs (Intel Xeon).", "r²SCAN+rVV10 single point with band energies, 4 runs (5 atoms, 64 k-points): from 5 s (bands at 253 k-points) to 8 s (bands at 320 k-points) on 16 vCPUs (Intel Xeon), summing to 26 s.", "BoltzTraP2, band interpolation and Boltzmann transport (5 atoms, 2 bands, 618 irreducible k-points): 6 s on 4 vCPUs (AMD EPYC).", "Together these used 8.5 vCPU-minutes."]}}